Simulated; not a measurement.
{"formula": "CaTi(PO4)2", "space_group": "C2/m", "property": "Seebeck coefficient against doping and temperature", "of": {"carriers": "electrons"}, "method": {"name": "Boltzmann equation at a constant relaxation time, on HSE06's bands with spin–orbit coupling, as our own script fitted them to its levels and r²SCAN's", "program": "The DFT code and BoltzTraP2 26.3.1", "known_error": "In our only tests with gaps over 1 eV in r²SCAN, on three oxides and TiCoSb, whose gaps reach 2.2 eV, it fell short of all 14 measured coefficients, typically by a third."}, "notes": ["BoltzTraP2 interpolated the bands from 290 k-points that symmetry leaves distinct, and misses further points near the edges by about 1 meV.", "Each mass is that of one parabolic band with as many electrons and the same conductivity or Seebeck coefficient.", "While one sign of carrier conducts, the coefficient depends on how the relaxation time changes with energy, and not on its length. The second set of values has scattering in proportion to the density of states, which in doped crystals missed measurements by more, nearly always falling short, and sometimes had the wrong sign.", "Doping only moves the Fermi level in the static crystal's bands, which is crude at 10²¹ per cm³. Phonon drag and polarons are left out, and whether the crystal can be so doped or so heated isn't calculated.", "The remaining notes are on the crystal's structure and ground state.", "The gap in r²SCAN is typically 20 to 30% too narrow, by our tests."], "caution": "Some of these results are doubtful; see the notes after them.", "values": {"net_doping_per_cm3": [1e+18, 1e+19, 1e+20, 1e+21], "seebeck_coefficient_microvolt_per_K": {"300 K": [-730, -532, -335, -142], "600 K": [-779, -580, -382, -181], "900 K": [-801, -602, -404, -202]}, "seebeck_coefficient_with_scattering_by_density_of_states_microvolt_per_K": {"300 K": [-678, -481, -290, -140], "600 K": [-771, -573, -376, -182], "900 K": [-795, -597, -398, -197]}, "seebeck_coefficient_by_axis_microvolt_per_K": {"best conducting": {"300 K": [-737, -539, -342, -147], "600 K": [-782, -584, -385, -183], "900 K": [-801, -602, -403, -201]}, "second": {"300 K": [-681, -482, -284, -84], "600 K": [-731, -533, -334, -134], "900 K": [-768, -570, -372, -174]}, "third": {"300 K": [-658, -460, -263, -73], "600 K": [-750, -552, -355, -176], "900 K": [-855, -656, -460, -283]}}, "conductivity_over_relaxation_time_1e18_per_ohm_m_s": {"300 K": [0.0089, 0.089, 0.89, 8.3], "600 K": [0.0075, 0.074, 0.74, 7.0], "900 K": [0.0062, 0.062, 0.61, 5.8]}, "conductivity_over_relaxation_time_by_axis_1e18_per_ohm_m_s": {"best conducting": {"300 K": [0.024, 0.24, 2.4, 23], "600 K": [0.021, 0.21, 2.1, 20], "900 K": [0.017, 0.17, 1.7, 16]}, "second": {"300 K": [0.0019, 0.019, 0.18, 1.3], "600 K": [0.001, 0.01, 0.1, 0.8], "900 K": [0.00071, 0.0071, 0.07, 0.59]}, "third": {"300 K": [0.00097, 0.0096, 0.09, 0.55], "600 K": [0.0005, 0.005, 0.049, 0.39], "900 K": [0.00044, 0.0043, 0.043, 0.41]}}, "fermi_level_above_the_conduction_band_bottom_eV": {"300 K": [-0.15, -0.09, -0.03, 0.04], "600 K": [-0.36, -0.24, -0.12, 0.01], "900 K": [-0.58, -0.41, -0.23, -0.03]}, "conductivity_mass_in_electron_masses": {"300 K": [3.2, 3.2, 3.2, 3.4], "600 K": [3.8, 3.8, 3.8, 4.0], "900 K": [4.6, 4.6, 4.6, 4.9]}, "seebeck_mass_in_electron_masses": {"300 K": [6.3, 6.3, 6.2, 5.7], "600 K": [4.6, 4.6, 4.5, 4.1], "900 K": [3.6, 3.6, 3.6, 3.3]}, "highest_power_factor_over_relaxation_time_1e10_W_per_m_K2_s": {"300 K": 18, "600 K": 23, "900 K": 24}, "doping_at_that_power_factor_per_cm3": {"300 K": 7e+20, "600 K": 9e+20, "900 K": 1e+21}, "seebeck_coefficient_at_that_power_factor_microvolt_per_K": {"300 K": -174, "600 K": -191, "900 K": -202}, "gap_of_these_bands_eV": 4.08}, "structure": {"cell": {"a": 7.987, "b": 5.233, "c": 6.999, "beta": 91.61}, "sites": [["Ca", "2a", 0, 0, 0], ["Ti", "2c", 0, 0, 0.5], ["P", "4i", 0.3604, 0, 0.7278], ["O", "4i", 0.2309, 0, 0.5612], ["O", "4i", 0.2866, 0, 0.9223], ["O", "8j", 0.0287, 0.2578, 0.2961]], "relaxed_in": "r²SCAN", "starting_structure": "a calculated one, made by putting other elements into a structure from the Materials Project or the Crystallography Open Database and relaxing it with the learned potential PET-OMat"}, "ground_state": {"method": "r²SCAN", "program": "dft", "energy_above_hull_meV_per_atom": 9, "magnetic_order": "none"}, "notes_on_the_results": {"notes": ["The bands are r²SCAN's, corrected by a fit to HSE06's own levels at 52 k-points. Near the edges the fit misses a point that is left out of it by about 1 meV, on average.", "The bands have a gap of 4.08 eV, against a gap of 2.77 eV in r²SCAN with spin–orbit coupling.", "Within 0.3 eV of their bottom, the conduction bands have minima at the zone-boundary point k = (1, 0, 0) (one valley) and at the zone-boundary point k = (1, 0, −0.5) (one valley, 0.23 eV higher). Here k is in the reciprocal axes of the conventional cell. Valleys with a barrier of under 15 meV between them count as one.", "The values without an axis are for grains of all orientations side by side. In so low a symmetry the axes are the conductivity's principal ones, which are found anew at each doping and temperature. It can conduct under 5% as well along the second and along the third as it does at best, so the coefficient there is of little use.", "The highest power factor is sought among the dopings of 10¹⁷ to 10²¹ per cm³ that give the coefficient the carriers' own sign, and leave the Fermi level within 0.5 eV of the gap. At 900 K it is still rising at one of those limits."]}, "run_times": {"this_property": ["r²SCAN+SOC single point with band energies, 4 runs (12 atoms, 60 k-points): from 8 s (bands at 13 k-points) to 25 s (bands at 120 k-points) on 16 vCPUs, summing to 66 s.", "Gaussian-process model of a hybrid's correction to the bands, 3 runs: 1 to 2 s each on 4 vCPUs (Intel Xeon), summing to 4 s.", "HSE06+SOC single point with band energies, 2 runs (12 atoms, 36 k-points, light settings): 49 s (bands at 17 k-points) and 70 s (bands at 22 k-points) on 16 vCPUs (AMD EPYC).", "BoltzTraP2, band interpolation and Boltzmann transport (12 atoms, 9 bands, 290 irreducible k-points): 5 s on 4 vCPUs (Intel Xeon).", "BoltzTraP2, band interpolation and search for valleys (12 atoms, 9 bands, 290 irreducible k-points): 2 s on 4 vCPUs (Intel Xeon).", "Together these used 50 vCPU-minutes."]}}